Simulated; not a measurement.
{"formula": "MgSiP2", "space_group": "I-42d", "property": "point defect", "of": {"defect": "Mg vacancy"}, "method": {"name": "r²SCAN supercell at one k-point, searched from several starting structures in PBEsol, corrected for its size, and set against HSE06's band edges", "program": "VASP 6.6.1, with our DFT code for the band edges and the permittivity, and pydefect 0.10.1 for the correction", "known_error": "This sort of defect wasn't checked systematically, but donors' levels deeper than 0.1 eV were 0.4 eV from measured ones on average, and anion vacancies' 0.6 eV; formation energies were 0.5 eV off for Schottky and Frenkel pairs, nearly all in halides, and a like calculation of neutral oxygen vacancies was 0.8 eV off."}, "notes": ["Charges from +4 to −2 were calculated, in a supercell of 48 atoms whose images lie 10.4 Å apart. There, at one mean-value k-point, away from Γ, VASP relaxed 39 defect structures with PBEsol, and then, with r²SCAN, the best at each charge that the defect held. A relaxation stops, often at its first step in the second functional, once it is predicted to gain under 4 meV more in the first or 8 meV in the second, and that gain is counted. One that runs out of steps may have up to 50 meV left. The size correction (after Kumagai and Oba) uses a static permittivity of 10.0 to 10.4 by axis.", "The remaining notes are on the crystal's structure and ground state.", "The gap in r²SCAN is typically 20 to 30% too narrow, by our tests."], "caution": "Some of these results are doubtful; see the notes after them.", "values": {"host_band_gap_eV": 2.0, "stable_charges": null, "transition_levels": [{"charges": "+4/+3", "above_valence_band_eV": 0.28, "below_conduction_band_eV": 1.73}, {"charges": "+3/+2", "above_valence_band_eV": 0.34, "below_conduction_band_eV": 1.66}, {"charges": "+2/0", "above_valence_band_eV": null, "below_conduction_band_eV": null}, {"charges": "0/-1", "above_valence_band_eV": null, "below_conduction_band_eV": null}, {"charges": "-1/-2", "above_valence_band_eV": 1.14, "below_conduction_band_eV": 0.86}], "formation_energy_with_fermi_level_at_valence_band_top_eV": {"+4": 1.37, "+3": 1.65, "+2": 1.99, "0": null, "-1": 3.35, "-2": 4.49}, "formation_energy_with_fermi_level_in_mid_gap_eV": null, "growth_for_these_energies": {"favours_the_defect": "most", "chemical_potentials_from_elements_at_0_K_eV": {"Mg": -1.63}, "in_equilibrium_with": ["solid SiP₂ from the Materials Project"]}, "opposite_growth": {"chemical_potentials_from_elements_at_0_K_eV": {"Mg": -1.01}, "in_equilibrium_with": ["elemental Si", "solid Mg₃P₂ from the Materials Project"], "adds_to_formation_energy_eV": 0.63}, "unpaired_electrons": {"+4": 0, "+3": 1, "+2": 0, "0": 0, "-1": 1, "-2": 0}, "capture_of_a_carrier": {"charge_before": -2, "captures": "hole", "zero_phonon_line_eV": 1.14, "relaxation_energy_eV": 0.13, "mean_phonon_energy_meV": null, "huang_rhys_factor": null, "classical_barrier_to_nonradiative_capture_eV": null, "emission_peak_if_radiative_eV": 1.01, "emission_width_at_300_K_eV": 0.19}}, "structure": {"cell": {"a": 5.722, "c": 10.192}, "sites": [["Mg", "4a", 0, 0, 0], ["Si", "4b", 0, 0, 0.5], ["P", "8d", 0.2927, 0.25, 0.125]], "relaxed_in": "r²SCAN", "starting_structure": "a calculated one from the Open Quantum Materials Database"}, "ground_state": {"method": "r²SCAN", "program": "our DFT code", "energy_above_hull_meV_per_atom": 0, "magnetic_order": "none"}, "notes_on_the_results": {"notes": ["Aligned by the mean electrostatic potential, HSE06's valence-band top lies 0.31 eV below r²SCAN's, and its conduction-band bottom 0.06 eV above r²SCAN's, whose gap is 1.62 eV with the supercell's settings. Unless it is said below, a deep level stays put while those edges move, so its depth changes by that edge's shift.", "It isn't clear whether one of its orbitals shifts with a band edge from r²SCAN to HSE06, which leaves its donor level and its acceptor level unsettled.", "At a charge of −2, its 4 nearest P (at first 2.54 Å away) move about 0.15 Å inwards. At a charge of −1, with one unpaired electron and 64% of the atoms' spin on three P, its 4 nearest P (at first 2.54 Å away) move about 0.1 Å inwards. At a charge of +2, one P atom nearby moves 2.7 Å, into the empty site, and then has 3 P at 2.25 to 2.39 Å. At a charge of +3, with one unpaired electron and 48% of the atoms' spin on one Si, one P atom nearby moves 2.6 Å, into the empty site, and then has 3 P at 2.26 to 2.38 Å. At a charge of +4, one P atom nearby moves 2.6 Å, into the empty site, and then has 3 P at 2.25 to 2.39 Å.", "At a charge of 0 it or the atoms near it can rearrange, but the best such structure that was found misses being stable by 0.20 eV where it comes nearest: one Mg atom nearby moves 1.6 Å, to lie between two empty sites, and then has 4 P at 2.54 to 2.80 Å, and two P have formed a bond of 2.25 Å.", "At a charge of −2 the defect can capture a hole from the valence-band top, which frees 1.14 eV. The atoms then move, by 0.9 amu^½ Å in mass-weighted distance, and give 0.13 eV to phonons, so the emission peaks at 1.01 eV. Of that relaxation, 0.05 eV is the correction for the cell's size, mostly for the ions' polarisation beyond it. The motion and its forces are only those within the cell. They relax too little within the cell for the phonons' energy to be told from noise, but by a classical estimate the band is 0.19 eV wide at half its height at 300 K. As it came, that energy is 42 meV, for a Huang–Rhys factor of 3.0, which is only for information. The two states' parabolas cross 2.0 eV up, which is the classical barrier to capture without light. Any error in HSE06's gap passes into these energies. With so little relaxation the barrier can't be told from noise either. In our tests in GaN, this method's emission peaks were 0.15 to 0.9 eV too low.", "At a charge of +4 at least one starting structure didn't settle, or rearranged the whole cell, and is left out. At a charge of 0 or above, the vacancy's holes can bond the anions around it in many ways. So further starting structures brought those anions together, or moved one towards the empty site. The most promising new structures, if any, were also relaxed in r²SCAN, and count where it finds them clearly lower. A still lower one isn't ruled out. That near the valence-band top, and at so high a charge, (+4/+3) may not lie in the gap at all, given the error of the correction for the cell's size.", "The closed shell at a charge of 0 came out unstable beside a stable open one, from whose structure it wasn't started. So a lower form or spin of it may have been missed, and its energy and levels aren't settled. That charge may be the lowest in mid-gap, so the energy there isn't settled. With the Fermi level at the valence-band top, Si on Mg's site and a distant vacancy of Si together cost 1.4 eV less, so there this vacancy may turn into such a pair.", "These numbers aren't settled, and are only for information. The charges that came out stable are +4, +3, +2, −1 and −2. With the Fermi level at the valence-band top, the formation energy came out at 2.71 eV at a charge of +1 and 3.09 eV at 0. Counted from the valence-band top, the runs put the level (+2/−1) at 0.45 eV. In mid-gap the formation energy came out at 2.35 eV.", "The size correction reaches 1.7 eV, so the energy at a charge of +4 is less sure. The level (+4/+3) lies inside r²SCAN's own valence band, and would leave the gap if it moved with that edge to HSE06's. The charge +3 is stable by only 0.03 eV, which is within this method's error, so it may not be stable at all. At a charge of +2, +3 and +4 it has in effect become P on Mg's site beside a vacancy of P. No barrier to that change was calculated, so a plain vacancy may persist, with other levels. Only the nearest neighbours are listed, so longer bonds may be left out."]}, "run_times": {"this_property": ["Our DFT code, r²SCAN single point (8 atoms, 75 k-points): 5 s on 4 vCPUs (AMD EPYC).", "Our DFT code, HSE06 single point with band energies (8 atoms, 75 k-points, bands at 4 k-points): 31 s on 16 vCPUs (AMD EPYC).", "Our DFT code, r²SCAN single point with band energies (8 atoms, 5×5×5 k-mesh, bands at 4 k-points): 7 s on 4 vCPUs (AMD EPYC).", "Our DFT code, r²SCAN DFPT Γ-point phonons, permittivity and Born charges with their ground state (8 atoms, 5×5×5 k-mesh, further k-points of its own for the field's response): 1.8 min on 4 vCPUs (Intel Xeon).", "pydefect, finite-size charge corrections, 48 runs: 2 to 3 s each on 4 vCPUs (AMD EPYC), summing to 1.9 min.", "Its runs, timed or not, include those on the perfect crystal, and any on an element, but not those behind its hull of competing phases."]}}